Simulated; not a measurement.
{"formula": "Y2Sn5", "space_group": "Pmmn", "property": "orbital make-up of the electronic states", "method": {"name": "r²SCAN, with Löwdin's projections of the states", "program": "our DFT code", "known_error": "In our tests on 61 crystals, our DFT code and VASP agreed within 0.05 eV on a centre and 1 point on a share nine times in ten, but another choice of orbitals often changes a share by 10 to 60% of itself, and typically moves a centre by 0.1 eV, or by 0.3 for an early metal's d and 0.7 for a metal's p."}, "notes": ["Our DFT code projects the states on free atoms' orbitals, made orthogonal by Löwdin's method, and our own script averages over energy, so counts and shares are approximate.", "A shell's centre is the mean energy of the middle 80% of its filled states, over all its element's atoms, and its marks are the means around their 10% and 90% points. Its count includes its share of the bonds, so a formally empty shell has one too.", "Energies are from the Fermi level, and states are counted down to −17 eV. A shell may have gaps between its marks, so its centre is a mean and needn't be a level. Weight in a distant band can pull a mark far out, and the centre too.", "Densities of states are of both spins, and are converged to about 5%, except beside narrow peaks and in dips. Those at the Fermi level are averaged over about 0.1 eV, so beside a steep edge they take in its tail.", "The rest of the states lies in shells that aren't named, such as most elements' outer s, or in no orbital, as between the atoms. Most metals' empty p shells aren't projected on, so their neighbours' counts and shares take in part of that weight.", "The d shell of Y is wide enough to take in part of the neighbours' states, so its weight in the filled states and at the Fermi level can be too high.", "These states are calculated without spin–orbit coupling, which would split Sn 5p."], "caution": "The crystal's structure or ground state is in some doubt; see the notes after the results.", "structure": {"origin_choice": 2, "cell": {"a": 4.335, "b": 4.423, "c": 19.383}, "sites": [["Y", "2a", 0.25, 0.25, 0.1276], ["Y", "2b", 0.25, 0.75, 0.6977], ["Sn", "2a", 0.25, 0.25, 0.4261], ["Sn", "2a", 0.25, 0.25, 0.5753], ["Sn", "2a", 0.25, 0.25, 0.8408], ["Sn", "2b", 0.25, 0.75, 0.0019], ["Sn", "2b", 0.25, 0.75, 0.2629]], "relaxed_in": "r²SCAN", "starting_structure": "a calculated one from the Materials Cloud three-dimensional crystals database, as copied in the data set Massive Atomic Diversity"}, "values": {"filled_shells": {"Y 4d": {"electrons_per_atom": 2.2, "centre_eV": -2.13, "lower_mark_eV": -6.9, "upper_mark_eV": -0.4}, "Sn 5s": {"electrons_per_atom": 1.4, "centre_eV": -7.17, "lower_mark_eV": -9.6, "upper_mark_eV": -3.1}, "Sn 5p": {"electrons_per_atom": 2.6, "centre_eV": -2.64, "lower_mark_eV": -7.1, "upper_mark_eV": -0.7}}, "states_at_the_fermi_level_per_eV_per_atom": 0.37, "mean_states_per_eV_per_atom_in_ranges_from_the_fermi_level": {"−1.5 to 0 eV": 0.6, "−0.3 to 0 eV": 0.41, "0 to 0.3 eV": 0.34, "0 to 1.5 eV": 0.37}, "shares_at_the_fermi_level_percent": {"Sn 5p": 53, "Y 4d": 37, "Sn 5s": 7, "the rest": 3}, "states_at_the_fermi_level_per_eV_per_atom_of_its_element": {"Y 4d": 0.49, "Sn 5s": 0.035, "Sn 5p": 0.28}}, "ground_state": {"method": "r²SCAN", "program": "our DFT code", "energy_above_hull_meV_per_atom": 0, "magnetic_order": "none"}, "notes_on_the_results": {"notes": ["Within 1.5 eV of the Fermi level the density of states, per eV and atom and averaged over about 0.1 eV, is highest (0.82) at −1.35 eV. Within 1.5 eV of the Fermi level it is lowest (0.29) at +0.85 eV.", "The remaining notes are on the crystal's structure and ground state.", "Learned potentials relaxed some other structures of this formula and put them higher, and DFT didn't calculate them, so one may still be lower."]}, "run_times": {"this_property": ["Our DFT code, r²SCAN single point with density of states (14 atoms, 192 k-points, 900-point k-mesh for the density of states): 84 s on 16 vCPUs (Intel Xeon)."]}}